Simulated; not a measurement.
{"formula": "Ag2Al2TeS3", "space_group": "C2", "property": "point defect", "of": {"defect": "Mg on Al's site"}, "method": {"name": "HSE06 supercell at one k-point, with the atoms held where r²SCAN left them after a search in PBEsol, and corrected for its size", "program": "VASP 6.6.1, with our DFT code for the band gap and the permittivities, and pydefect 0.10.1 for the correction", "known_error": "Only two deep acceptors' levels were checked, which were 0.06 and 0.13 eV deeper than measured; it binds localised holes less deeply than our study in r²SCAN, by up to 2 eV in the widest gaps."}, "notes": ["Charges from +1 to −1 were calculated, in a supercell of 48 atoms whose images lie 10.7 Å apart. There, at one mean-value k-point, away from Γ, VASP relaxed ten defect structures with PBEsol, and then, with r²SCAN, the best at each charge that the defect held. A relaxation stops, often at its first step in the second functional, once it is predicted to gain under 4 meV more in the first or 8 meV in the second, and that gain is counted. One that runs out of steps may have up to 50 meV left. The size correction (after Kumagai and Oba) uses a static permittivity of 8.0 to 8.7 by axis.", "Only the nearest neighbours are listed, so longer bonds may be left out.", "The remaining notes are on the crystal's structure and ground state.", "r²SCAN puts Cu's and Ag's filled d levels too high, so such a compound's gap is typically 0.6 to 1.1 eV too narrow, and can close."], "caution": "Some of these results are doubtful; see the notes after them.", "values": {"host_band_gap_eV": 2.6, "stable_charges": [0, -1], "further_charges_may_be_stable": true, "transition_levels": [{"charges": "0/-1", "above_valence_band_eV": 0.44, "below_conduction_band_eV": 2.15}]}, "structure": {"cell": {"a": 12.043, "b": 5.796, "c": 6.028, "beta": 117.45}, "sites": [["Ag", "4c", 0.1412, 0, 0.8708], ["Al", "4c", 0.1313, 0.544, 0.3967], ["Te", "2a", 0, 0.3008, 0], ["S", "2b", 0, 0.7446, 0.5], ["S", "4c", 0.2496, 0.2874, 0.6989]], "relaxed_in": "r²SCAN", "starting_structure": "a calculated one from the Open Quantum Materials Database"}, "ground_state": {"method": "r²SCAN", "program": "our DFT code", "energy_above_hull_meV_per_atom": 49, "magnetic_order": "none"}, "notes_on_the_results": {"notes": ["VASP then ran HSE06 on three of the defect's structures and on the perfect cell, with the atoms held. Those are the states that were stable in r²SCAN or might become so, and the hybrid hasn't tested any other charge. The valence-band top is the perfect cell's highest level, moved by r²SCAN's step from its k-point to the true top, and the gap of 2.6 eV is HSE06's by our DFT code. These values leave out spin–orbit coupling, which narrows the ground state's gap by 0.05 eV.", "As the Fermi level rises through the gap, the defect's charge goes from 0 to −1. (0/−1) lies 0.44 eV above the valence-band top and 2.15 eV below the conduction-band bottom. No positive state was found to be stable in the gap (but no starting structure put a second hole into the first one's distortion).", "Counting from the valence-band top, the study from r²SCAN's energies, in the same gap, has (0/−1) at 0.65 eV. That study's energy at a charge of 0 isn't plain r²SCAN's, whose self-interaction tends to spread a carrier. The trapped hole's energy is taken from its orbital, as calculated in the same structure without that carrier.", "At a charge of −1, it has 3 S at 2.41 Å and 1 Te at 2.73 Å, where Al had 3 S at 2.27 Å and 1 Te at 2.59 Å. At a charge of 0, with one unpaired electron and 51% of the atoms' spin on one Te and one Ag, it has 3 S at 2.40 Å and 1 Te at 2.80 Å, where Al had 3 S at 2.27 Å and 1 Te at 2.59 Å.", "With self-interaction taken out, the study in r²SCAN traps a hole 0.65 eV from the valence-band top, at a charge of 0. Methods can differ by half an eV or more on such a carrier, even on one structure.", "HSE06 often makes so wide a gap too narrow, by a few tenths of an eV or, in the widest, by over 2 eV, so levels may lie further from one edge or both than is given, and one just inside the true gap may be missed."]}, "run_times": {"this_property": ["Our DFT code, r²SCAN single point (8 atoms, 60 k-points): 9 s on 4 vCPUs (AMD EPYC).", "Our DFT code, HSE06 single point with band energies (8 atoms, 60 k-points, bands at 3 k-points): 64 s on 16 vCPUs (AMD EPYC).", "Our DFT code, r²SCAN single point with band energies (8 atoms, 5×5×5 k-mesh, bands at 4 k-points): 18 s on 4 vCPUs (AMD EPYC).", "Our DFT code, r²SCAN DFPT Γ-point phonons, permittivity and Born charges with their ground state (8 atoms, 96 k-points, further k-points of its own for the field's response): 30 s on 16 vCPUs (AMD EPYC).", "pydefect, finite-size charge corrections, 14 runs: 2 to 4 s each on 4 vCPUs (AMD EPYC), summing to 34 s.", "Its runs, timed or not, include those on the perfect crystal, and the semilocal search for the defect's structures."]}}